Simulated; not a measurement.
{"formula": "HfRuAl5", "space_group": "P4/mmm", "property": "electric field gradients and quadrupole couplings", "method": {"name": "r²SCAN", "program": "dft", "known_error": "In our tests on 74 crystals, 83 quadrupole couplings of various elements lay typically 10% from the measured ones, and within 25% four times in five, though small ones can be far off."}, "notes": ["The gradients are for atoms at rest. Vzz is the tensor's principal value of largest size. A coupling is the size of eQVzz/h, for the isotope's tabulated quadrupole moment Q (Stone, IAEA, INDC(NDS)-0833, 2021). A site's number counts its element's sites in the structure's order.", "Spin–orbit coupling is left out, which can move the gradients at and beside Hf. In our tests it moved some heavy elements' by next to nothing, and Bi's in Bi₂Se₃ by over half."], "caution": "Some of these results are doubtful; see the notes after them.", "values": {"sites": {"Hf": {"Vzz_1e21_V_per_m2": -11.7, "asymmetry": 0.0, "isotope": "177Hf", "quadrupole_coupling_size_MHz": 955, "highest_NQR_line_MHz": 205}, "Ru": {"Vzz_1e21_V_per_m2": 0.56, "asymmetry": 0.0, "isotope": "101Ru", "quadrupole_coupling_size_MHz": 6.26, "highest_NQR_line_MHz": 1.88}, "Al1": {"Vzz_1e21_V_per_m2": 1.39, "asymmetry": 0.0, "Vzz_axis": "along c", "isotope": "27Al", "quadrupole_coupling_size_MHz": 4.92, "highest_NQR_line_MHz": 1.48}, "Al2": {"Vzz_1e21_V_per_m2": 4.28, "asymmetry": 0.6, "Vzz_axis": "at right angles to c", "isotope": "27Al", "quadrupole_coupling_size_MHz": 15.2, "highest_NQR_line_MHz": 4.29}}}, "structure": {"cell": {"a": 4.165, "c": 6.74}, "sites": [["Hf", "1a", 0, 0, 0], ["Ru", "1b", 0, 0, 0.5], ["Al", "1c", 0.5, 0.5, 0], ["Al", "4i", 0, 0.5, 0.2994]], "relaxed_in": "r²SCAN", "starting_structure": "a calculated one from the Alexandria database"}, "ground_state": {"method": "r²SCAN", "program": "dft", "energy_above_hull_meV_per_atom": 52, "magnetic_order": "none"}, "notes_on_the_results": {"notes": ["By Löwdin's projections, Al1's p orbital along the axis of Vzz holds 0.71 electrons, and the two across it 0.78 each on average; Al2's p orbital along the axis of Vzz holds 0.55 electrons, and the two across it 0.77 each on average. These counts move charge from anions to cations, so they compare only between sites with like neighbours, and to about 0.03 electron. In our tests such counts followed large changes of a gradient, but not always those of about 10%.", "At Hf and Ru, a coarser mesh of k-points may change the gradient by up to a quarter, or by 0.04 × 10²¹ V/m² where it is small."]}, "run_times": {"this_property": ["r²SCAN single point with electric field gradients (7 atoms, 3,388 k-points): 8 s on 16 vCPUs (AMD EPYC).", "r²SCAN single point with electric field gradients (7 atoms, 1,536 k-points): 16 s on 4 vCPUs (AMD EPYC).", "r²SCAN single point (7 atoms, 720 k-points): 14 s on 4 vCPUs (AMD EPYC).", "Together these used 4.1 vCPU-minutes."]}}